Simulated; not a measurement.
{"formula": "La5Pd2Al", "space_group": "I4/mcm", "property": "plasma frequency and Fermi velocity", "method": {"name": "r²SCAN", "program": "The DFT code and BoltzTraP2 26.3.1", "known_error": "In our tests on 28 metals, its plasma frequencies missed the measured ones by 13% in the median and were mostly too high, most of all in the magnets Fe and FeSn, at 1.7 and 2.6 times the measured."}, "notes": ["BoltzTraP2 interpolated the bands from 14881 irreducible k-points. The sums over the Fermi surface are at 300 K, without spin–orbit coupling. The plasma frequency is Drude's, unscreened. All electrons are taken to have one mean free path λ, which isn't calculated. Correlations that make electrons heavier are left out."], "values": {"plasma_frequency_eV": 1.68, "rms_fermi_velocity_1e5_m_per_s": 2.3, "resistivity_times_mean_free_path_1e-16_ohm_m2": 44.8, "lowest_plasma_frequency_eV": 1.55, "highest_plasma_frequency_eV": 1.74, "resistivity_times_mean_free_path_along_best_axis_1e-16_ohm_m2": 43.3, "resistivity_times_mean_free_path_along_worst_axis_1e-16_ohm_m2": 48.2}, "structure": {"cell": {"a": 8.2, "c": 13.81}, "sites": [["La", "4c", 0, 0, 0], ["La", "16l", 0.1615, 0.6615, 0.1437], ["Pd", "8h", 0.3701, 0.8701, 0], ["Al", "4a", 0, 0, 0.25]], "relaxed_in": "r²SCAN", "starting_structure": "a calculated one from the Alexandria database"}, "ground_state": {"method": "r²SCAN", "program": "dft", "energy_above_hull_meV_per_atom": 34, "magnetic_order": "none"}, "notes_on_the_results": {"notes": ["The plasma frequency is 1.74 eV in the ab plane and 1.55 along c, with a root mean square of 1.68. On their own k-mesh, these sums have 0.59 states per eV and atom at the Fermi level.", "The resistivity times λ is 43.3 × 10⁻¹⁶ Ω m² in the ab plane and 48.2 along c, with a harmonic mean of 44.8."]}, "run_times": {"this_property": ["r²SCAN single point with band energies, 38 runs (16 atoms, 5×5×5 k-mesh): from 11 s (bands at 27 k-points) to 1.9 min (bands at 875 k-points) on 16 vCPUs, summing to 48 min.", "BoltzTraP2, band interpolation and Boltzmann transport, 6 runs (16 atoms, 13 bands): from 3 s (27 irreducible k-points) to 35 s (2,041 irreducible k-points) on 4 vCPUs (Intel Xeon), summing to 57 s.", "BoltzTraP2, band interpolation and Boltzmann transport, 2 runs (16 atoms, 13 bands): 2.5 min (5,517 irreducible k-points) and 21 min (14,881 irreducible k-points) on 32 vCPUs (Intel Xeon).", "Together these used 25 vCPU-hours."]}}